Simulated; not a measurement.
{"formula": "RbBrCl", "space_group": "I4/mmm", "property": "orbital make-up of the electronic states", "method": {"name": "r²SCAN+rVV10, with Löwdin's projections of the states", "program": "our DFT code", "known_error": "In our tests on 61 crystals, our DFT code and VASP agreed within 0.05 eV on a centre and 1 point on a share nine times in ten, but another choice of orbitals often changes a share by 10 to 60% of itself, and typically moves a centre by 0.1 eV, or by 0.3 for an early metal's d and 0.7 for a metal's p."}, "notes": ["Our DFT code projects the states on free atoms' orbitals, made orthogonal by Löwdin's method, and our own script averages over energy, so counts and shares are approximate.", "A shell's centre is the mean energy of the middle 80% of its filled states, over all its element's atoms, and its marks are the means around their 10% and 90% points. Its count includes its share of the bonds, so a formally empty shell has one too.", "Energies are from the valence-band top, and states are counted down to −17 eV. A shell may have gaps between its marks, so its centre is a mean and needn't be a level. Weight in a distant band can pull a mark far out, and the centre too.", "The shares of the highest filled and the lowest empty state are means over any states that are degenerate with them. Those within 0.3 eV can differ, since a flatter band nearby can outweigh that state.", "The rest of the states lies in shells that aren't named, such as most elements' outer s, or in no orbital, as between the atoms. Most metals' empty p shells aren't projected on, so their neighbours' counts and shares take in part of that weight.", "These states are calculated without spin–orbit coupling, which would split Br 4p and Rb 4p.", "The remaining notes are on the crystal's structure and ground state.", "The gap of a halide in r²SCAN+rVV10 is typically 25 to 35% too narrow, by our tests."], "values": {"filled_shells": {"Rb 4p": {"electrons_per_atom": 6.0, "centre_eV": -8.68, "lower_mark_eV": -8.8, "upper_mark_eV": -8.6}, "Br 4p": {"electrons_per_atom": 5.1, "centre_eV": -1.76, "lower_mark_eV": null, "upper_mark_eV": -0.2}, "Cl 3p": {"electrons_per_atom": 5.7, "centre_eV": -0.83, "lower_mark_eV": -1.8, "upper_mark_eV": -0.2}}, "shares_within_0.3_eV_of_the_valence_band_top_percent": {"Cl 3p": 57, "Br 4p": 41, "the rest": 2}, "shares_within_0.3_eV_of_the_conduction_band_bottom_percent": {"Br 4p": 77, "Cl 3p": 18, "the rest": 5}, "shares_of_the_highest_filled_state_percent": {"Cl 3p": 85, "Br 4p": 11, "the rest": 4}, "shares_of_the_lowest_empty_state_percent": {"Br 4p": 73, "Cl 3p": 14, "the rest": 13}}, "structure": {"cell": {"a": 4.467, "c": 21.244}, "sites": [["Rb", "4e", 0, 0, 0.1557], ["Br", "4e", 0, 0, 0.4426], ["Cl", "4e", 0, 0, 0.3097]], "relaxed_in": "r²SCAN+rVV10", "starting_structure": "a calculated one, made by putting other elements into a structure from the Materials Project or the Crystallography Open Database and relaxing it with the learned potential PET-OMat"}, "ground_state": {"method": "r²SCAN+rVV10", "program": "our DFT code", "energy_above_hull_meV_per_atom": 21, "magnetic_order": "none"}, "notes_on_the_results": {"notes": ["Part of Br 4p lies far down, among the s bands, which pull its lower mark down to −4.2 eV, so that isn't given as a value.", "The highest energy at which Rb 4p holds most of the states is −8.54 eV, and the next band begins 4.25 eV above that."]}, "run_times": {"this_property": ["Our DFT code, r²SCAN+rVV10 single point with density of states (6 atoms, 6×6×6 k-mesh, 13×13×13 k-mesh for the density of states): 15 s on 16 vCPUs (AMD EPYC)."]}}